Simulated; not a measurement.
{"property": "adsorption energy", "adsorbate": "SiHMe3", "adsorbate_name": "trimethylsilane", "adsorbate_formula": "C3H10Si", "surface": "bare W(110)", "series": ["Adsorption of trimethylsilyl compounds, Me3SiX, on bare W(110), changing the group X", "Adsorption of the methylsilanes on bare W(110), changing the number of methyl groups", "Adsorption of SiHMe3 on the close-packed faces of bare metals, changing the metal", "Adsorption of SiHMe3 on the metals, nitrides and oxides that meet in selective deposition, changing the surface"], "definition": "The energy of the slab with one adsorbate, less those of the relaxed clean slab and the free adsorbate, so that a negative one means binding. It has no zero-point, thermal or spin–orbit term.", "method": "Plane-wave PAW DFT, with a dipole correction and Gaussian smearing of 0.2 eV, extrapolated to none. r²SCAN+rVV10 relaxed the slabs at a cutoff of 570 eV with a Γ-centred 3×3 mesh. rev-vdW-DF2 and vdW-DF2 each relaxed the lowest structure and its references again, with no search of its own (so a looser form may be lower in it) and with the slab scaled to its own lattice, at 510 eV (570 for vdW-DF2). The free adsorbate is in a box, at Γ with 0.01 eV of smearing, relaxed from a conformer that the learned potential OrbMol chose. The DFT code's cutoffs are the middle of a smooth edge, and its single points have its search for lower electronic states. The slab's runs have no spin.", "slab": "The slab was cut from the bulk crystal, with 4 atomic layers. The lowest 2 are held at the bulk's places. Its cell has 64 W, and one adsorbate on one side, which is 0.88 per nm².", "search": "The learned potential PET-MAD with D3 and another learned potential proposed poses from 240 starts and 48 further moves. DFT took a few steps in 20 trials, and went on to relax 9. The search was for the whole molecule, and didn't look for its reactions, whose products may lie much lower. Starts were put in contact, so a barrier may lie between the gas and a structure here.", "known_errors": "Against 16 measured energies of NH₃ and small organic molecules on Cu, Ag, Au and Pt, r²SCAN+rVV10 failed our check. It missed them by 0.22 eV on average (31% of their mean), always binding too strongly, and changes between like cases by 0.22 eV (42%). The other methods' errors in the energies were 11% in rev-vdW-DF2, 34% in vdW-DF2 and 55% in RPBE (4 cases). None of those adsorbates had Si. Against the RPA on its own structures, on Cu, Ru, Mo and TiN, r²SCAN+rVV10 bound molecules more strongly by 0.42 eV on average (44%, in 38 cases), and atoms and radicals by 0.45 eV (12%, in 17). rev-vdW-DF2 did so by 21% and 13%. In 70 random cases, two searches that were at least as thorough as this one differed by over 0.05 eV in five (by up to 1.2 eV, or about 50%), and in a sixth only one of them found a minimum with the molecule whole. So a lower structure is missed in a few per cent or more. In 25 cases, 1.3 to 2 times the area moved the energy by 0.02 eV on average (1%), and 0.19 at most. On ten metallic faces two more held layers moved CO's and O's energies by 0.06 eV on average (2%), and by 0.13 at most.", "adsorption_energy_eV": {"r²SCAN+rVV10": -0.5, "rev-vdW-DF2": -0.39, "vdW-DF2": -0.33}, "agreement": "The 3 functionals agree on the sign. They span 0.17 eV, or 34% of r²SCAN+rVV10's value.", "lower_product_from_another_start": {"about": "So in r²SCAN+rVV10 the whole adsorbate is at best metastable. The barrier to this wasn't calculated and may be high, and other products may lie lower.", "binding": "It is split into C3H9Si (bonded to the surface's W) and H (bonded to the surface's W). Within the adsorbate 1 Si–H bond opened.", "energy_from_the_same_zero_eV": {"r²SCAN+rVV10": -2.35, "rev-vdW-DF2": -1.95, "vdW-DF2": -0.78}}, "log10_of_the_desorption_rate_per_s": {"about": "Only an estimate, which takes the binding energy for the barrier. Its prefactor of 1e16 per second is assumed, and could be off by two or three powers of ten. Each 0.1 eV of error in the energy is about another, and r²SCAN+rVV10 mostly binds too strongly, so the true rate is probably higher, and may lie outside the range. A reaction may come first.", "150 °C": {"r²SCAN+rVV10": 10, "range_over_the_functionals": [10, 12]}, "300 °C": {"r²SCAN+rVV10": 12, "range_over_the_functionals": [12, 13]}}, "in_r²SCAN+rVV10": {"geometry": {"about": "A bond here is a distance within 0.4 Å of the sum of two covalent radii, or 0.3 Å with H, and a partial one within about 0.7 Å.", "binding": "Its H is near enough to the surface's W for a long or partial bond.", "bonds_to_the_surface": {"adsorbate H (which had bonds to 1 C) to surface W": {"ang": [2.32], "bond_index_ICOBI": [0.04]}}, "height_of_its_lowest_C_over_the_outermost_W_ang": 3.12, "its_most_changed_bonds_free_and_adsorbed_ang": {"C–H": [[1.093, 1.115], [1.093, 1.115], [1.092, 1.094], [1.093, 1.095]]}, "largest_move_in_the_slab_but_for_H_ang": {"W": 0.04}, "shortest_distance_to_its_periodic_images_ang": 6.91}, "parts_of_the_energy_eV": {"straining_the_slab": 0.03, "straining_the_adsorbate": 0.06, "joining_the_two_in_those_shapes": -0.59}, "rVV10's_term_within_the_whole_eV": -0.42, "bader_charges_e": {"net_on_the_adsorbate's_atoms": -0.06, "at_its_closest_bonds_before_and_after": {"adsorbate H (which had bonds to 1 C)": [0.0, -0.05], "surface W": [-0.06, 0.01]}}, "dipole_of_the_free_adsorbate_debye": 0.62, "work_function_clean_and_covered_eV": [4.99, 4.42], "d_band_centre_of_the_clean_site_from_the_fermi_level_eV": {"W": 0.0}, "structure": {"about": "In Å, from the slab's nearest atom, with z along the outward normal.", "cell_ang": [[10.951, 0.0, 0.0], [-3.65, 10.325, 0.0], [0.0, 0.0, 28.0]], "adsorbate": ["Si -0.52 -1.57 4.08", "H -1.12 -1.14 5.37", "C -1.81 -2.53 3.10", "H -2.23 -3.38 3.63", "H -1.27 -2.97 2.22", "H -2.63 -1.89 2.76", "C 0.98 -2.64 4.36", "H 0.74 -3.54 4.91", "H 1.76 -2.10 4.91", "H 1.41 -2.94 3.40", "C -0.05 -0.05 3.09", "H 0.61 0.65 3.61", "H 0.54 -0.41 2.22", "H -0.93 0.51 2.75"], "nearest_atoms_of_the_slab": ["W 0.00 0.00 0.00", "W -1.83 -2.59 0.00", "W 0.93 -2.60 -0.06", "W 2.75 0.00 -0.05", "W -0.91 -5.18 -0.05", "W -2.75 0.00 -0.06", "W -0.92 2.59 -0.04", "W -4.58 -2.59 -0.04", "W -3.66 -5.17 -0.04", "W 1.83 2.58 -0.04"]}}, "as_the_other_functionals_relaxed_it": {"rev-vdW-DF2": {"lattice_longer_by_percent": 0.3, "distance_from_its_H_to_W_ang": 2.45}, "vdW-DF2": {"lattice_longer_by_percent": 2.7, "binding": "No atom of it is within bonding distance of the surface, and it has no ordinary hydrogen bond.", "distance_from_its_H_to_W_ang": 3.05}}, "orbital_levels_from_the_vacuum_eV": {"about": "An empty level within 1.2 eV of the vacuum is left out.", "r²SCAN+rVV10": {"free_adsorbate": {"highest_filled": -7.49}}}, "runs_below": "They are those on the slab with its adsorbate, and any that ran out of memory. The references' had like inputs, and are left out with their warnings. The first steps were stopped after six on purpose, which the DFT code can call a failure.", "run_times": ["relaxations with a learned potential, and not DFT (78 atoms): 16 s on one shared H100.", "search for poses with the learned potential PET-MAD-S 1.6.0 and D3 (78 atoms): 730 s on 16 vCPUs (Intel Xeon).", "r²SCAN+rVV10 first steps from several poses in the DFT code, 6 runs (78 atoms): 1,143 to 2,897 s each on 8 vCPUs (AMD EPYC, Intel Xeon).", "r²SCAN+rVV10 relaxation, 9 runs (78 atoms): 556 to 2,456 s each on 8 vCPUs (AMD EPYC, Intel Xeon).", "run in the DFT code that needed more memory, 2 runs: 329 to 382 s each on 8 vCPUs (AMD EPYC).", "r²SCAN+rVV10 single point (78 atoms): 449 s on 16 vCPUs (AMD EPYC).", "r²SCAN+rVV10 single point (78 atoms): 495 s on 8 vCPUs (AMD EPYC).", "rev-vdW-DF2 relaxation, 2 runs (78 atoms): 320 to 847 s each on 8 vCPUs (AMD EPYC).", "rev-vdW-DF2 single point, 2 runs (78 atoms): 84 to 145 s each on 8 vCPUs (AMD EPYC).", "vdW-DF2 relaxation, 2 runs (78 atoms): 825 to 1,332 s each on 8 vCPUs (AMD EPYC).", "vdW-DF2 single point, 2 runs (78 atoms): 76 to 126 s each on 16 vCPUs (AMD EPYC)."]}